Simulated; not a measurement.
{"formula": "C2HCl5", "space_group": "P2_1/c", "property": "orbital make-up of the electronic states", "method": {"name": "r²SCAN+rVV10, with Löwdin's projections of the states", "program": "our DFT code", "known_error": "In our tests on 61 crystals, our DFT code and VASP agreed within 0.05 eV on a centre and 1 point on a share nine times in ten, but another choice of orbitals often changes a share by 10 to 60% of itself, and typically moves a centre by 0.1 eV, or by 0.3 for an early metal's d and 0.7 for a metal's p."}, "notes": ["Our DFT code projects the states on free atoms' orbitals, made orthogonal by Löwdin's method, and our own script averages over energy, so counts and shares are approximate.", "A shell's centre is the mean energy of the middle 80% of its filled states, over all its element's atoms, and its marks are the means around their 10% and 90% points. Its count includes its share of the bonds, so a formally empty shell has one too.", "Energies are from the valence-band top, and states are counted down to −12 eV, or −17 for C 2p and Cl 3p. A shell may have gaps between its marks, so its centre is a mean and needn't be a level. Weight in a distant band can pull a mark far out, and the centre too.", "The shares of the highest filled and the lowest empty state are means over any states that are degenerate with them. Those within 0.3 eV can differ, since a flatter band nearby can outweigh that state.", "The remaining notes are on the crystal's structure and ground state.", "In a crystal of molecules, the gap in r²SCAN+rVV10 was typically 35 to 45% narrower than by G₀W₀ in our tests."], "caution": "Some of these results are doubtful; see the notes after them.", "values": {"filled_shells": {"C 2p": {"electrons_per_atom": 2.9, "centre_eV": null, "lower_mark_eV": null, "upper_mark_eV": -3.4}, "H 1s": {"electrons_per_atom": 0.7, "centre_eV": -5.6, "lower_mark_eV": -9.8, "upper_mark_eV": -0.8}, "Cl 3p": {"electrons_per_atom": 5.1, "centre_eV": -1.9, "lower_mark_eV": -5.8, "upper_mark_eV": -0.4}}, "shares_within_0.3_eV_of_the_valence_band_top_percent": {"Cl 3p": 99, "C 2p": 1}, "shares_within_0.3_eV_of_the_conduction_band_bottom_percent": {"Cl 3p": 44, "C 2p": 13, "the rest": 42}, "shares_of_the_highest_filled_state_percent": {"Cl 3p": 99}, "shares_of_the_lowest_empty_state_percent": {"Cl 3p": 44, "C 2p": 11, "H 1s": 1, "the rest": 44}}, "structure": {"cell": {"a": 6.425, "b": 11.295, "c": 9.338, "beta": 108.82}, "sites": [["C", "4e", 0.1252, 0.1548, 0.2667], ["C", "4e", 0.3354, 0.165, 0.2209], ["H", "4e", 0.1478, 0.2076, 0.3683], ["Cl", "4e", 0.0771, 0.0065, 0.3085], ["Cl", "4e", 0.1055, 0.7114, 0.3779], ["Cl", "4e", 0.3087, 0.0856, 0.0528], ["Cl", "4e", 0.3838, 0.1824, 0.6961], ["Cl", "4e", 0.4392, 0.6084, 0.1291]], "relaxed_in": "r²SCAN+rVV10", "starting_structure": "a measured one from the Crystallography Open Database"}, "ground_state": {"method": "r²SCAN+rVV10", "program": "our DFT code", "energy_above_hull_meV_per_atom": 42, "magnetic_order": "none"}, "notes_on_the_results": {"notes": ["Part of C 2p lies far down, among the s bands, which pull its lower mark down to −15.1 eV, and can pull its centre too, which comes out at −7.43 eV, so neither is given as a value.", "The rest of the states lies in shells that aren't named, such as most elements' outer s, or in no orbital, as between the atoms. At the conduction-band bottom it is so large that the named shells are a poor description."]}, "run_times": {"this_property": ["Our DFT code, r²SCAN+rVV10 single point with density of states (32 atoms, 36 k-points, 315-point k-mesh for the density of states): 2.1 min on 16 vCPUs (Intel Xeon)."]}}